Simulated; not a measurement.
{"formula": "Tl2TbHoS4", "space_group": "P2/m", "property": "effective masses", "method": {"name": "r²SCAN+rVV10 without spin–orbit coupling or phonons, as the bare bands' conductivity masses, averaged over each edge's carriers at 300 K", "program": "Our DFT code and BoltzTraP2 26.3.1", "known_error": "We have no test with 4f electrons in the core, and in our tests against HSE06 with spin–orbit coupling, r²SCAN's mean masses were 8% off for the electrons of 12 semiconductors and 13% off for the holes of nine, which were mostly too light."}, "notes": ["A carrier's mass is the harmonic mean over directions.", "The distance to the next band is the least at one k-point, among the states within 0.1 eV of the edge.", "Spin–orbit coupling on its heavy atoms can change the masses markedly.", "Real 4f levels, which are left out, can lie within the gap, and then take the place of a band edge.", "Coordinates of k are in the reciprocal axes of the conventional cell.", "The remaining notes are on the crystal's structure and ground state.", "Tb and Ho are calculated as trivalent, with their 4f electrons held in the core, so those moments and levels are left out. Their PAW files are pslibrary's, regenerated with an added f projector that was set by agreement with VASP.", "The gap in r²SCAN+rVV10 is typically 20 to 30% too narrow, by our tests.", "With spin–orbit coupling a gap in r²SCAN+rVV10 is usually too narrow, so it needn't be nearer the real one than the gap without.", "The ground state's values with spin–orbit coupling are our DFT code's without it, plus the changes that VASP finds in r²SCAN, since our DFT code can't add it with our PAW files that hold 4f electrons in the core."], "caution": "The crystal's structure or ground state is in some doubt; see the notes after the results.", "structure": {"cell": {"a": 6.902, "b": 3.984, "c": 7.805, "beta": 107.14}, "sites": [["Tl", "1a", 0, 0, 0], ["Tl", "1e", 0.5, 0.5, 0], ["Tb", "1f", 0, 0.5, 0.5], ["Ho", "1g", 0.5, 0, 0.5], ["S", "2m", 0.2358, 0, 0.7004], ["S", "2n", 0.2691, 0.5, 0.3006]], "relaxed_in": "r²SCAN+rVV10", "starting_structure": "a calculated one from the Alexandria database"}, "values": {"electron_mass_mₑ": 0.99, "electron_masses_by_direction_mₑ": {"at 3° from the normal to the ab plane": 0.7, "at 3° from a": 1.2, "along b": 1.3}, "electron_density_of_states_mass_mₑ": 1.4, "effective_density_of_conduction_states_at_300_K_per_cm3": 4e+19, "conduction_bottom_at": "zone-boundary point k = (0.5, 0.5, −0.5)", "distance_to_the_next_conduction_band_eV": 0.04, "hole_mass_mₑ": 0.36, "hole_masses_by_direction_mₑ": {"normal to the ab plane": 0.2, "along b": 0.6, "along a": 0.6}, "hole_density_of_states_mass_mₑ": 0.4, "effective_density_of_valence_states_at_300_K_per_cm3": 6.4e+18, "valence_top_at": "zone-boundary point k = (0, 0, 0.5)", "distance_to_the_next_valence_band_eV": 0.82}, "ground_state": {"method": "r²SCAN+rVV10", "program": "our DFT code", "energy_above_hull_meV_per_atom": 0, "magnetic_order_without_4f_moments": "none"}, "notes_on_the_results": {"notes": ["The remaining notes are on the crystal's structure and ground state.", "The ground state's band edges weren't searched for again with spin–orbit coupling, so its gap with that may be too wide."]}, "run_times": {"this_property": ["Our DFT code, r²SCAN+rVV10 single point with band energies, 5 runs (8 atoms, 50 k-points): from 5 s (bands at 80 k-points) to 34 s (bands at 320 k-points) on 16 vCPUs (Intel Xeon), summing to 80 s.", "BoltzTraP2, band interpolation and Boltzmann transport (8 atoms, 5 bands, 583 irreducible k-points): 5 s on 4 vCPUs (AMD EPYC).", "Together these used 22 vCPU-minutes."]}}